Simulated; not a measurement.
{"formula": "VPd14Sn", "space_group": "P4/mmm", "property": "orbital make-up of the electronic states", "method": {"name": "r²SCAN, with Löwdin's projections of the states", "program": "our DFT code", "known_error": "In our tests on 61 crystals, our DFT code and VASP agreed within 0.05 eV on a centre and 1 point on a share nine times in ten, but another choice of orbitals often changes a share by 10 to 60% of itself, and typically moves a centre by 0.1 eV, or by 0.3 for an early metal's d and 0.7 for a metal's p."}, "notes": ["Our DFT code projects the states on free atoms' orbitals, made orthogonal by Löwdin's method, and our own script averages over energy, so counts and shares are approximate.", "A shell's centre is the mean energy of the middle 80% of its filled states, over all its element's atoms, and its marks are the means around their 10% and 90% points. Its count includes its share of the bonds, so a formally empty shell has one too.", "Energies are from the Fermi level, and states are counted down to −12 eV, or −17 for V 3d, Sn 5s and Sn 5p. A shell may have gaps between its marks, so its centre is a mean and needn't be a level. Weight in a distant band can pull a mark far out, and the centre too.", "Densities of states are of both spins, and are converged to about 5%, except beside narrow peaks and in dips. Those at the Fermi level are averaged over about 0.1 eV, so beside a steep edge they take in its tail.", "The rest of the states lies in shells that aren't named, such as most elements' outer s, or in no orbital, as between the atoms. Most metals' empty p shells aren't projected on, so their neighbours' counts and shares take in part of that weight.", "These states are calculated without spin–orbit coupling, which would split Sn 5p.", "The remaining notes are on the crystal's structure and ground state.", "r²SCAN can give a metal moments that are too large, or that the real one lacks, and can choose the wrong order."], "structure": {"cell": {"a": 5.561, "c": 7.805}, "sites": [["V", "1a", 0, 0, 0], ["Pd", "1b", 0, 0, 0.5], ["Pd", "1d", 0.5, 0.5, 0.5], ["Pd", "2e", 0, 0.5, 0.5], ["Pd", "2f", 0, 0.5, 0], ["Pd", "8r", 0.2464, 0.2464, 0.2462], ["Sn", "1c", 0.5, 0.5, 0]], "relaxed_in": "r²SCAN", "starting_structure": "a calculated one from the Alexandria database"}, "values": {"filled_shells": {"V 3d": {"electrons_per_atom": 3.6, "centre_eV": -1.95, "lower_mark_eV": -4.6, "upper_mark_eV": -0.2}, "Pd 4d": {"electrons_per_atom": 9.3, "centre_eV": -2.66, "lower_mark_eV": -4.7, "upper_mark_eV": -0.6}, "Sn 5s": {"electrons_per_atom": 1.3, "centre_eV": -8.41, "lower_mark_eV": -9.5, "upper_mark_eV": -2.3}, "Sn 5p": {"electrons_per_atom": 2.5, "centre_eV": -4.38, "lower_mark_eV": -5.9, "upper_mark_eV": -1.3}}, "states_at_the_fermi_level_per_eV_per_atom": 1.05, "mean_states_per_eV_per_atom_in_ranges_from_the_fermi_level": {"−1.5 to 0 eV": 1.54, "−0.3 to 0 eV": 1.37, "0 to 0.3 eV": 0.8, "0 to 1.5 eV": 0.48}, "shares_at_the_fermi_level_percent": {"Pd 4d": 78, "V 3d": 11, "Sn 5p": 2, "the rest": 9}, "states_at_the_fermi_level_per_eV_per_atom_of_its_element": {"V 3d": 1.91, "Pd 4d": 0.93, "Sn 5s": 0.08, "Sn 5p": 0.31}}, "ground_state": {"method": "r²SCAN", "program": "our DFT code", "energy_above_hull_meV_per_atom": 31, "magnetic_order": "ferromagnetic"}, "notes_on_the_results": {"notes": ["Within 1.5 eV of the Fermi level the density of states, per eV and atom and averaged over about 0.1 eV, is highest (1.96) at the lower end of that range. Within 1.5 eV of the Fermi level it is lowest (0.28) at +1.30 eV."]}, "run_times": {"this_property": ["Our DFT code, r²SCAN single point with density of states (16 atoms, 245 k-points, 1,296-point k-mesh for the density of states, spin-polarised): 1.7 min on 16 vCPUs (Intel Xeon)."]}}